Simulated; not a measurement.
{"formula": "MgTaCoIr", "space_group": "F-43m", "property": "altermagnetism and spin splitting", "method": {"name": "r²SCAN", "program": "our DFT code", "known_error": "Its classing of a given order agreed with a second analysis for all 137 antiferromagnets in our tests, so it is as sure as the calculated order and structure."}, "notes": ["The values leave out spin–orbit coupling.", "The remaining notes are on the crystal's structure and ground state.", "r²SCAN can give a metal moments that are too large, or that the real one lacks, and can choose the wrong order."], "values": {"is_altermagnet": false, "largest_spin_moment_within_a_sphere_μB": 1.51}, "structure": {"cell": {"a": 6.178}, "sites": [["Mg", "4a", 0, 0, 0], ["Ta", "4b", 0.5, 0.5, 0.5], ["Co", "4c", 0.25, 0.25, 0.25], ["Ir", "4d", 0.75, 0.75, 0.75]], "relaxed_in": "r²SCAN", "starting_structure": "a calculated one from the Alexandria database"}, "ground_state": {"method": "r²SCAN", "program": "our DFT code", "energy_above_hull_meV_per_atom": 0, "magnetic_order": "antiferromagnetic"}, "repeats": [{"of": "an analysis of altermagnetism", "report": ["VASP calculated it again in r²SCAN, from its magnetic order and with no atom moved. The largest moment in an atom's sphere is 1.51 μB, where it was 1.51.", "Spin symmetry: it isn't an altermagnet, since a translation takes one spin's atoms to the other's, which makes the two spins' bands the same at every k-point. None of the orders that the ground state searched is one.", "VASP made no search of its own for magnetic orders."], "run_times": {"this_calculation": ["VASP, r²SCAN single point (8 atoms, 36 k-points, spin-polarised, light settings): 1.7 min on 4 vCPUs (AMD EPYC).", "VASP, r²SCAN single point (8 atoms, 392 k-points, spin-polarised): 4.5 min on 16 vCPUs (AMD EPYC).", "Together these used 79 vCPU-minutes."]}}], "notes_on_the_results": {"notes": ["In the calculated order, spins are opposed in 2/3 of the Co–Co pairs at 4.37 Å and in none at 6.18 Å. The real crystal's pattern can be another.", "It isn't an altermagnet, since a translation takes one spin's atoms to the other's, which makes the two spins' bands the same at every k-point. None of the orders that were searched is one."]}}